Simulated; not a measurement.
{"formula": "Am3NbO6", "space_group": "P2_1/c", "property": "orbital make-up of the electronic states", "method": {"name": "r²SCAN, with Löwdin's projections of the states", "program": "our DFT code", "known_error": "In our tests on 61 crystals, our DFT code and VASP agreed within 0.05 eV on a centre and 1 point on a share nine times in ten, but another choice of orbitals often changes a share by 10 to 60% of itself, and typically moves a centre by 0.1 eV, or by 0.3 for an early metal's d and 0.7 for a metal's p."}, "notes": ["Our DFT code projects the states on free atoms' orbitals, made orthogonal by Löwdin's method, and our own script averages over energy, so counts and shares are approximate.", "A shell's centre is the mean energy of the middle 80% of its filled states, over all its element's atoms, and its marks are the means around their 10% and 90% points. Its count includes its share of the bonds, so a formally empty shell has one too.", "What a shell has below the lowest energy that is counted, as in the 2s bands of N, O and F, is left out, so its count can be short.", "Energies are from the valence-band top, and states are counted down to −12 eV. A shell may have gaps between its marks, so its centre is a mean and needn't be a level. Weight in a distant band can pull a mark far out, and the centre too.", "In reality the 5f states of Am are much changed by spin–orbit coupling and by correlation, which are left out, so their figures are only a rough guide.", "The shares of the highest filled and the lowest empty state are means over any states that are degenerate with them. Those within 0.3 eV can differ, since a flatter band nearby can outweigh that state.", "The rest of the states lies in shells that aren't named, such as most elements' outer s, or in no orbital, as between the atoms. Most metals' empty p shells aren't projected on, so their neighbours' counts and shares take in part of that weight.", "The d shell of Am is wide enough to take in part of the neighbours' states, so its weight in the filled states can be too high.", "The remaining notes are on the crystal's structure and ground state.", "Nearly all the compounds of Am from which the hull is built are copies of like elements' compounds, so a missing competing phase is likelier than usual.", "A partly filled 5f shell has several states in r²SCAN, and a calculation can end in one that is up to 0.1 eV per atom above the lowest, with another gap and another ranking of the magnetic orders. In our tests against measurement, r²SCAN bound trivalent americium too weakly, by about 0.8 eV for each Am atom, and tetravalent by 0.4. So it can make americium divalent where it really isn't.", "The ground state's moments on americium are the spins alone, without the orbital moments that spin–orbit coupling brings. In trivalent americium, the usual kind, the orbital moment cancels the spin, so americium may really have no moment.", "r²SCAN puts the filled 5f levels of americium too high and the empty ones too low, so the real gap may be much wider than r²SCAN's, as it was by 1.5 to 2 eV in our tests of three dioxides.", "The ground state's band edges weren't searched for again with spin–orbit coupling, so its gap with that may be too wide. The ground state's two gaps alone don't show whether spin–orbit coupling has inverted the bands.", "With spin–orbit coupling a gap in r²SCAN is usually too narrow, unless the bands are inverted, so it needn't be nearer the real one than the gap without.", "r²SCAN can choose the wrong magnetic order, or give one to a crystal that really has none."], "structure": {"cell": {"a": 5.812, "b": 5.98, "c": 10.072, "beta": 124.21}, "sites": [["Am", "2a", 0, 0, 0], ["Am", "4e", 0.2713, 0.0578, 0.7497], ["Nb", "2d", 0.5, 0, 0.5], ["O", "4e", 0.1549, 0.0405, 0.2751], ["O", "4e", 0.2877, 0.6853, 0.0634], ["O", "4e", 0.3946, 0.2215, 0.0682]], "relaxed_in": "r²SCAN", "starting_structure": "a guess, made by putting other elements into another crystal's structure, with its cell estimated from like compounds, by learned potentials and a fit to DFT's volumes"}, "values": {"filled_shells": {"Am 6d": {"electrons_per_atom": 1.0, "centre_eV": -5.32, "lower_mark_eV": -6.8, "upper_mark_eV": -2.3}, "Am 5f": {"electrons_per_atom": 6.6, "centre_eV": -0.44, "lower_mark_eV": -1.6, "upper_mark_eV": -0.1}, "Nb 4d": {"electrons_per_atom": 2.6, "centre_eV": -6.18, "lower_mark_eV": -7.0, "upper_mark_eV": -2.1}, "O 2p": {"electrons_per_atom": 4.8, "centre_eV": -5.03, "lower_mark_eV": -6.7, "upper_mark_eV": -3.8}}, "shares_within_0.3_eV_of_the_valence_band_top_percent": {"Am 5f": 92, "O 2p": 4, "Am 6d": 2, "Nb 4d": 2, "the rest": 1}, "shares_within_0.3_eV_of_the_conduction_band_bottom_percent": {"Am 5f": 87, "O 2p": 7, "Nb 4d": 4, "Am 6d": 1, "the rest": 1}, "shares_of_the_highest_filled_state_percent": {"Am 5f": 89, "O 2p": 6, "Nb 4d": 2, "Am 6d": 2, "the rest": 1}, "shares_of_the_lowest_empty_state_percent": {"Am 5f": 85, "O 2p": 6, "Nb 4d": 6, "Am 6d": 1, "the rest": 1}}, "ground_state": {"method": "r²SCAN", "program": "our DFT code", "energy_above_hull_meV_per_atom": 11, "magnetic_order": "antiferromagnetic"}, "run_times": {"this_property": ["Our DFT code, r²SCAN single point with density of states (40 atoms, 45 k-points, 360-point k-mesh for the density of states, spin-polarised): 11 min on 16 vCPUs (Intel Xeon)."]}}